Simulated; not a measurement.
{"formula": "Y2NiPt3Si4", "space_group": "P-4m2", "property": "optical response and colour of a metal", "method": {"name": "r²SCAN", "program": "dft", "known_error": "In our tests on 21 metals, its reflectance near 633 nm missed the measured one by 4 percentage points in the median, but by 19 to 28 in copper, TiN and AuAl₂, and in an earlier test by 38 in VN."}, "notes": ["The spectrum is that of independent particles, without local fields or spin–orbit coupling. The free electrons' damping isn't calculated, but taken as 0.1 eV. The transitions between bands are smeared by 0.1 eV, and their lifetimes, which would smooth peaks and dips, are left out.", "A reflectance is a flat surface's at normal incidence, and the colour is that of its mirror reflection in daylight. They and ε are means over polarisations. The film is free-standing and has that mean ε, and the sunlight is AM1.5G. The sphere is far smaller than the wavelength, and a value for a range is a mean over photon energy.", "The lowest plasmon is taken as the first energy at which ε₁ rises through zero with an ε₂ under 2, or under 5 if that zero is sharp. The strongest peak of energy loss can lie far higher. Over 8 eV ε₁ often grazes zero, so the plasmon can be many eV wide, and another zero could have counted. Its energy hasn't been tested against measurement."], "values": {"unscreened_plasma_energy_of_free_electrons_eV": 4.81, "least_unscreened_plasma_energy_over_polarisations_eV": 3.85, "polarisation_of_plasmon_and_onset": "across c", "lowest_plasmon_eV": 18.09, "interband_onset_eV": null, "reflectance_percent": {"450 nm": 41, "550 nm": 43, "633 nm": 49, "650 nm": 49}, "permittivity_at_633_nm": {"ε1": -1.7, "ε2": 12}, "interband_ε2": {"0.5 eV": 48, "0.75 eV": 25, "1 eV": 25, "1.25 eV": 23, "1.5 eV": 15, "2 eV": 11, "3 eV": 10, "5 eV": 8.0}, "plasmonic_quality_−ε1/ε2_at_633_nm": 0.14, "colour_CIELAB": {"L*": 72, "a*": 5, "b*": 4, "C*": 6}, "sunlight_absorbed_by_an_opaque_piece_percent": 43, "daylight_through_a_10_nm_film_percent": 39, "width_of_hyperbolic_range_eV": 0.0, "absorption_of_a_small_sphere_in_water_um2_per_um3": {"400 to 700 nm": 20, "700 to 1350 nm": 7.6}, "mean_interband_ε2_from_800_to_2500_nm": 25}, "structure": {"cell": {"a": 4.1, "c": 9.906}, "sites": [["Y", "2g", 0, 0.5, 0.2456], ["Ni", "1a", 0, 0, 0], ["Pt", "1b", 0.5, 0.5, 0], ["Pt", "2g", 0, 0.5, 0.6289], ["Si", "1c", 0.5, 0.5, 0.5], ["Si", "1d", 0, 0, 0.5], ["Si", "2g", 0, 0.5, 0.8724]], "relaxed_in": "r²SCAN", "starting_structure": "a calculated one from the Alexandria database"}, "ground_state": {"method": "r²SCAN", "program": "dft", "energy_above_hull_meV_per_atom": 2, "magnetic_order": "none"}, "notes_on_the_results": {"notes": ["The free electrons' plasma energy is 4.81 eV (5.2 across c and 3.9 along c). The plasmon is given for light polarised across c, where the crystal conducts best. That polarisation's ε₁ first rises through zero at 1.87 eV, but with an ε₂ of 11 that is too damped to count as a plasmon. The lowest zero that is sharp, or has little loss, is the plasmon at 18.09 eV.", "For light polarised across c, the ε₂ of the transitions between bands is already over 1 at 0.3 eV, the lowest energy that is looked at, so no onset is given. A clear window, in which it stays under 1 just above the plasmon, is looked for only where the plasmon lies under 5 eV.", "At 633 nm, by axis, ε is 0.85 + 12i across c and −6.7 + 12i along c. Depending on the polarisation, it reflects 43% across c and 59% along c, a contrast of 16 points.", "The absorption of a small sphere of it in water has no strong, clear peak between 0.5 and 5 eV, but rises to 49 μm² per μm³ by 5 eV. The sphere's plasmon needs ε₁ near −3.5 and a small ε₂.", "From 5.31 eV to 6.31 eV, ε₁ is negative for one polarisation and positive for another, and that is the widest of several such stretches. But to count as hyperbolic it has to be larger in size than ε₂ in both, and no such range is 0.05 eV wide. Within that stretch it comes nearest at 5.76 eV, where ε is 1.8 + 7.0i across c and −1.6 + 7.3i along c."]}, "run_times": {"this_property": ["r²SCAN single point with independent-particle optics (10 atoms, 384 k-points, 192-point k-mesh for the optics, 138 bands, k·p interpolation between the k-points): 86 s on 4 vCPUs (AMD EPYC)."]}}